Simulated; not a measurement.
{"material": "amorphous SiO₂/largely crystalline HfO₂ with an oxide layer of Nd", "family": "dipole layers between amorphous silica and largely crystalline hafnia", "design": {"dopant": "Nd", "codopant": null, "share": 50}, "added_cations_1e14_per_cm2": {"Nd": 7.26}, "method": "Learned potentials made this structure. NEP89 quenched the two films, and PET-MAD relaxed them, and then, with every mass set to 25 u, melted the middle of the stack at 5000 K, held it at 3200 K for 4.5 ps, cooled it to 1400 K in 9 ps and then to 100 K, and relaxed it. r²SCAN in our DFT code at 500 eV (PAW, Γ point, dipole correction) then relaxed it for up to 12 steps, towards 0.12 eV/Å. Atoms tagged 0 stayed where the potentials put them, and those tagged 2 moved as one body. The undoped stacks' and crystalline oxides' values were calculated beforehand in our DFT code, with the same PAW files. A threshold shift is the vacuum step of a blank, which is the same stack with a layer of HfO₂, less this stack's. The learned potential is poor for open 4f shells, so it melted La in place of Nd, and only the DFT relaxation tells the two apart. There Nd is trivalent, with its 4f electrons held in the core, so their levels are left out of the gap.", "check_against_measurements": "This method missed its check: for six elements, differences between mean shifts were 0.32 V off, where 0.25 was allowed and predicting no change gives 0.44. That supports a large change's direction, and not its size. The other quantities are unchecked. No measured shift was compared for Nd.", "limits": "There is no silicon channel, gate metal or fixed charge, and the layer was put at the interface by hand. The potentials have no explicit long-range electrostatics. PET-MAD's energies favour large dipoles more than r²SCAN's do, so it probably exaggerates differences between layers. The slab's free faces can set its gap. The melt's height is fixed by an assumed volume for each oxide, which the added thickness mostly repeats.", "note": "This is one small glass. Its step scatters from glass to glass by 0.6 to 1.2 V, depending on the layer, so only the mean of many is a prediction. A state's shares are as our DFT code divides it among the atoms, and another division would give other shares.", "caution": "Some of these results are doubtful; see the notes after them.", "zero_of_the_shifts": "The blank only adds HfO₂ to HfO₂, which should shift nothing, yet its vacuum step lies 0.26 ± 0.05 V from that of the stack with no layer, for an unknown cause. So the zero of these shifts is unsure by about that much, and those from the blank were mostly more negative than the measured ones.", "threshold_shift_of_all_cells_V": {"mean": -0.508, "standard_error": 0.069, "cells": 127, "mean_from_the_stack_with_no_layer": -0.242}, "r2SCAN": {"vacuum_step_hafnia_less_silica_eV": -2.528, "slab_gap_eV": 3.188, "highest_filled_state_shares": {"O": 0.95, "Si": 0.04, "Hf": 0.0, "Nd": 0.01}, "lowest_empty_state_shares": {"O": 0.39, "Si": 0.0, "Hf": 0.61, "Nd": 0.0}, "threshold_shift_V": 0.91, "largest_force_left_eV_per_angstrom": 1.378, "dopants": {"Nd": {"effective_coordination_number": 5.2, "oxygen_bond_angstrom": 2.375, "share_of_its_oxygens_on_Si": 0.63, "share_of_its_oxygens_on_Hf": 0.33}}, "Si_O_Si_bridges": 41, "oxygens_on_one_Si": 14, "O_O_bonds": 0}, "structure_from_the_learned_potentials": {"cell_angstrom": [10.5, 10.5, 29.0], "elements": "O O O O Si O Si O O O O O Si O O Si Si Si O Si Si O O O Si O Si O O Si O O O Si O O O O O Si Si O O Si O O O O O Si Si O O O O O O Si Si O Si O O O Si Si O O Si O O Si O O Hf Hf O O O O O O O O O Hf Hf O Hf O Hf Hf Hf Hf O O Hf O Hf O O O O O O O O Hf Hf O Hf Hf Hf O O O Hf O O O O O O Hf O Hf O O O O O O Hf Hf O O O Hf O O O O Hf Hf O O O Nd O Nd Nd Nd Nd O O O O O Nd O Nd O O Nd", "tags": "10110000110111101011100100001110110111110001000101110100000011100101001011211212112221121211122221221211121222221122222121121111121221211112221211111111111111111111", "positions_angstrom": [[4.558, 9.313, 11.147], [8.443, 6.073, 7.572], [2.811, 3.994, 11.95], [5.99, 0.88, 11.798], [9.724, 2.888, 8.053], [2.887, 0.908, 7.758], [4.263, 3.494, 6.726], [10.034, 6.24, 5.562], [0.796, 9.396, 9.827], [9.767, 8.808, 11.805], [4.219, 4.968, 6.059], [9.648, 6.621, 10.043], [3.515, 1.785, 8.952], [4.857, 5.18, 9.935], [0.903, 8.879, 14.484], [7.697, 0.242, 5.583], [2.006, 3.617, 10.618], [8.454, 5.959, 5.939], [10.031, 0.846, 11.449], [2.171, 9.322, 13.564], [5.086, 3.573, 15.692], [3.634, 6.554, 7.92], [2.22, 6.694, 5.756], [0.423, 3.406, 11.084], [1.938, 1.7, 6.671], [7.77, 4.581, 5.349], [6.352, 8.117, 5.843], [4.83, 7.526, 5.698], [7.689, 4.867, 9.864], [5.549, 10.485, 10.541], [8.451, 2.911, 11.938], [3.028, 2.708, 5.97], [8.914, 8.846, 8.756], [8.904, 5.502, 9.048], [8.655, 2.882, 6.866], [9.253, 2.074, 9.388], [4.476, 2.17, 16.398], [3.271, 10.202, 14.318], [2.418, 2.142, 10.068], [9.615, 2.371, 10.974], [7.491, 9.409, 8.226], [9.236, 10.458, 5.14], [0.541, 7.594, 7.657], [0.321, 9.951, 11.277], [6.641, 9.567, 5.111], [3.904, 3.24, 8.318], [10.012, 4.357, 8.688], [6.694, 9.828, 9.589], [6.643, 8.289, 7.426], [3.517, 5.882, 9.427], [6.71, 6.981, 12.876], [5.199, 7.006, 12.27], [7.672, 0.173, 7.217], [7.677, 7.365, 11.637], [0.144, 10.117, 7.424], [0.609, 8.67, 5.256], [5.844, 3.1, 6.555], [0.024, 8.908, 8.505], [0.727, 7.261, 6.056], [7.322, 1.73, 5.031], [9.294, 7.225, 11.52], [2.206, 4.87, 9.572], [3.206, 7.128, 10.46], [1.306, 0.767, 5.499], [0.179, 10.134, 5.794], [3.976, 7.883, 11.65], [0.671, 2.4, 7.472], [9.654, 2.067, 16.487], [3.73, 6.478, 6.323], [7.495, 7.1, 5.297], [4.763, 1.002, 9.546], [7.357, 3.101, 5.937], [7.656, 5.383, 20.046], [2.7, 0.369, 18.661], [7.489, 7.104, 23.541], [1.224, 3.835, 19.822], [9.05, 8.576, 16.335], [8.637, 1.855, 23.969], [10.384, 10.404, 18.282], [8.963, 3.606, 22.156], [7.65, 7.021, 18.14], [10.32, 8.852, 20.284], [3.387, 5.351, 23.966], [0.989, 3.602, 21.963], [0.95, 8.854, 23.922], [1.1, 10.471, 19.854], [9.142, 1.68, 18.344], [8.638, 8.853, 23.969], [6.746, 3.535, 19.923], [6.238, 3.607, 21.956], [3.765, 8.922, 18.757], [4.078, 5.144, 18.483], [1.205, 7.212, 19.808], [7.489, 3.605, 23.542], [3.393, 8.858, 23.965], [6.197, 8.856, 23.91], [4.829, 8.857, 22.436], [7.727, 1.727, 20.107], [10.081, 8.855, 22.447], [3.392, 1.855, 23.965], [7.856, 0.127, 18.147], [3.708, 3.605, 22.148], [7.595, 8.801, 19.951], [2.422, 5.553, 19.653], [5.108, 5.35, 20.28], [3.713, 7.105, 22.156], [8.186, 3.514, 18.429], [4.828, 1.857, 22.435], [7.492, 0.104, 23.542], [0.948, 1.856, 23.924], [10.08, 1.856, 22.448], [2.242, 3.603, 23.546], [6.546, 0.058, 19.824], [0.25, 4.07, 18.136], [8.961, 7.108, 22.151], [6.192, 5.356, 23.913], [2.242, 7.105, 23.546], [6.239, 7.103, 21.954], [0.991, 7.108, 21.962], [5.389, 3.569, 18.466], [3.712, 0.108, 22.149], [2.791, 3.248, 18.619], [2.268, 7.773, 17.973], [2.247, 0.104, 23.547], [2.402, 8.852, 20.257], [6.42, 7.058, 19.822], [6.672, 3.898, 15.878], [0.202, 1.912, 20.034], [5.106, 1.744, 20.25], [0.944, 5.359, 23.914], [10.261, 7.138, 18.384], [8.635, 5.358, 23.965], [4.826, 5.354, 22.438], [4.22, 1.772, 18.372], [6.196, 1.858, 23.909], [5.174, 10.411, 18.256], [10.4, 5.389, 20.303], [9.084, 5.35, 18.466], [5.089, 8.82, 20.319], [8.965, 0.105, 22.156], [0.991, 0.104, 21.966], [6.24, 0.104, 21.956], [8.944, 8.844, 18.361], [10.076, 5.358, 22.441], [7.551, 0.835, 14.458], [9.067, 5.524, 16.415], [2.898, 7.982, 12.893], [6.208, 4.122, 11.317], [1.59, 10.102, 12.245], [5.208, 0.878, 13.97], [0.701, 7.232, 16.174], [1.243, 5.108, 13.15], [1.252, 3.174, 16.145], [4.324, 4.854, 16.426], [4.892, 3.186, 14.122], [9.926, 6.428, 12.75], [4.897, 7.087, 18.345], [6.976, 8.004, 14.125], [7.033, 6.276, 15.913], [6.943, 5.47, 13.414], [8.46, 3.01, 14.481], [0.21, 3.313, 14.202], [1.586, 5.329, 15.442], [8.851, 9.557, 14.292]]}, "structure_after_r2SCAN": {"cell_angstrom": [10.5, 10.5, 29.0], "elements": "O O O O Si O Si O O O O O Si O O Si Si Si O Si Si O O O Si O Si O O Si O O O Si O O O O O Si Si O O Si O O O O O Si Si O O O O O O Si Si O Si O O O Si Si O O Si O O Si O O Hf Hf O O O O O O O O O Hf Hf O Hf O Hf Hf Hf Hf O O Hf O Hf O O O O O O O O Hf Hf O Hf Hf Hf O O O Hf O O O O O O Hf O Hf O O O O O O Hf Hf O O O Hf O O O O Hf Hf O O O Nd O Nd Nd Nd Nd O O O O O Nd O Nd O O Nd", "tags": "10110000110111101011100100001110110111110001000101110100000011100101001011211212112221121211122221221211121222221122222121121111121221211112221211111111111111111111", "positions_angstrom": [[4.745, 9.581, 11.246], [8.443, 6.073, 7.572], [2.514, 4.12, 12.074], [6.215, 1.162, 11.458], [9.724, 2.888, 8.053], [2.887, 0.908, 7.758], [4.263, 3.494, 6.726], [10.034, 6.24, 5.562], [0.801, 9.337, 9.841], [9.821, 8.702, 11.873], [4.219, 4.968, 6.059], [9.654, 6.536, 10.102], [3.576, 1.779, 8.914], [4.842, 5.175, 10.078], [1.121, 8.748, 14.399], [7.697, 0.242, 5.583], [2.101, 3.651, 10.612], [8.454, 5.959, 5.939], [9.843, 0.71, 11.294], [2.187, 9.596, 13.523], [5.392, 2.825, 15.173], [3.634, 6.554, 7.92], [2.22, 6.694, 5.756], [0.489, 3.19, 10.832], [1.938, 1.7, 6.671], [7.77, 4.581, 5.349], [6.352, 8.117, 5.843], [4.83, 7.526, 5.698], [7.701, 4.78, 9.848], [5.682, 10.648, 10.366], [8.688, 2.97, 12.022], [3.028, 2.708, 5.97], [8.92, 8.825, 8.751], [8.878, 5.465, 9.044], [8.655, 2.882, 6.866], [9.137, 2.056, 9.329], [5.303, 1.183, 15.748], [2.975, 10.808, 14.307], [2.725, 2.189, 10.214], [9.606, 2.265, 10.881], [7.491, 9.409, 8.226], [9.236, 10.458, 5.14], [0.541, 7.594, 7.657], [0.243, 9.9, 11.247], [6.641, 9.567, 5.111], [3.904, 3.24, 8.318], [10.012, 4.357, 8.688], [6.779, 9.784, 9.606], [6.643, 8.289, 7.426], [3.593, 5.95, 9.48], [6.703, 6.904, 12.74], [5.214, 7.216, 12.283], [7.672, 0.173, 7.217], [7.639, 7.409, 11.522], [0.144, 10.117, 7.424], [0.609, 8.67, 5.256], [5.844, 3.1, 6.555], [0.024, 8.908, 8.505], [0.727, 7.261, 6.056], [7.322, 1.73, 5.031], [9.224, 7.184, 11.525], [2.264, 4.94, 9.612], [3.35, 7.36, 10.383], [1.306, 0.767, 5.499], [0.179, 10.134, 5.794], [4.081, 8.099, 11.596], [0.671, 2.4, 7.472], [10.078, 0.597, 15.732], [3.73, 6.478, 6.323], [7.495, 7.1, 5.297], [4.884, 0.96, 9.259], [7.357, 3.101, 5.937], [8.416, 4.11, 19.267], [3.478, -0.872, 17.993], [8.3, 5.865, 22.843], [1.884, 2.551, 19.125], [9.666, 7.308, 15.798], [9.448, 0.616, 23.271], [11.157, 9.159, 17.611], [9.774, 2.367, 21.458], [8.426, 5.853, 17.524], [11.085, 7.582, 19.586], [4.198, 4.112, 23.268], [1.8, 2.363, 21.265], [1.761, 7.615, 23.223], [1.891, 9.234, 19.15], [9.903, 0.465, 17.679], [9.449, 7.614, 23.271], [7.463, 2.316, 19.179], [7.049, 2.368, 21.258], [4.542, 7.731, 18.098], [4.709, 3.989, 17.897], [1.938, 5.961, 19.085], [8.3, 2.366, 22.844], [4.204, 7.619, 23.267], [7.008, 7.617, 23.212], [5.64, 7.618, 21.738], [8.501, 0.522, 19.381], [10.892, 7.616, 21.749], [4.203, 0.616, 23.267], [8.628, -1.143, 17.478], [4.519, 2.366, 21.45], [8.342, 7.584, 19.352], [3.112, 4.292, 19.039], [5.887, 4.148, 19.646], [4.524, 5.866, 21.458], [8.791, 2.237, 17.562], [5.639, 0.618, 21.737], [8.303, -1.136, 22.844], [1.759, 0.617, 23.226], [10.891, 0.617, 21.75], [3.053, 2.364, 22.848], [7.306, -1.147, 19.116], [0.863, 2.604, 17.421], [9.772, 5.869, 21.453], [7.003, 4.116, 23.215], [3.053, 5.866, 22.848], [7.05, 5.864, 21.256], [1.802, 5.868, 21.264], [6.034, 2.426, 17.805], [4.523, -1.132, 21.451], [3.501, 1.913, 18.165], [3.052, 6.578, 17.294], [3.058, -1.135, 22.849], [3.159, 7.595, 19.578], [7.172, 5.815, 19.137], [6.806, 3.567, 15.411], [0.931, 0.638, 19.423], [5.905, 0.53, 19.531], [1.755, 4.12, 23.216], [11.043, 5.876, 17.604], [9.446, 4.118, 23.267], [5.637, 4.115, 21.74], [4.957, 0.598, 17.656], [7.007, 0.618, 23.211], [5.934, 9.227, 17.552], [11.129, 4.161, 19.575], [9.779, 4.091, 17.616], [5.861, 7.611, 19.63], [9.776, -1.134, 21.458], [1.802, -1.135, 21.268], [7.051, -1.135, 21.258], [9.702, 7.583, 17.834], [10.887, 4.119, 21.743], [7.604, 0.233, 14.1], [9.562, 4.211, 15.643], [3.197, 8.446, 12.924], [6.268, 3.801, 11.254], [1.46, 10.224, 12.218], [5.418, 0.32, 13.456], [1.519, 6.689, 15.532], [0.375, 4.328, 12.956], [1.921, 2.278, 15.225], [4.124, 3.563, 15.964], [5.162, 2.597, 13.602], [9.662, 6.395, 12.86], [5.654, 5.859, 17.675], [7.164, 7.697, 14.09], [7.888, 5.703, 15.183], [6.821, 5.317, 13.049], [8.705, 2.169, 14.528], [0.345, 2.224, 13.765], [1.625, 4.612, 14.809], [9.193, 9.103, 14.402]]}, "notes_on_the_results": {"known_limit": "Where our DFT code holds a lanthanide's 4f shell in the core, it uses pslibrary's PAW files with an added f projector. That projector was set by agreement with VASP, so a repeat in VASP isn't wholly independent. "}, "run_times": ["melt and quench of 2 cells with the learned potential PET-MAD, 64 runs (164 atoms): 2,869 to 5,592 s each on 4 vCPUs (AMD EPYC, Intel Xeon).", "r²SCAN relaxation in our DFT code, 127 runs (164 atoms): 146 to 1,504 s each on 16 vCPUs (AMD EPYC, Intel Xeon).", "HSE06 single point in our DFT code, 4 runs (164 atoms): 504 to 680 s each on 16 vCPUs (AMD EPYC, Intel Xeon)."]}